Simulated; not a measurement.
{"formula": "Bi3IrS6", "space_group": "P2_1/m", "property": "Mössbauer parameters", "of": {"nucleus": "193Ir"}, "method": {"name": "r²SCAN+rVV10", "program": "dft", "known_error": "These runs use's own PAW data, which differ from the ground state's."}, "notes": ["Spin–orbit coupling is left out, which can move the gradients at and beside Bi and Ir. In our tests it moved some heavy elements' by next to nothing, and Bi's in Bi₂Se₃ by over half.", "The remaining notes are on the crystal's structure and ground state.", "Without spin–orbit coupling, the gap in r²SCAN+rVV10 of a compound of Pb, Bi or Po can be far wider than the real one, as it is in PbTe and Bi₂Te₃.", "With spin–orbit coupling a gap in r²SCAN+rVV10 is usually too narrow, so it needn't be nearer the real one than the gap without."], "structure": {"cell": {"a": 9.532, "b": 3.801, "c": 13.475, "beta": 102.22}, "sites": [["Bi", "2e", 0.1186, 0.25, 0.1289], ["Bi", "2e", 0.3535, 0.25, 0.8883], ["Bi", "2e", 0.6385, 0.25, 0.4267], ["Ir", "2e", 0.0184, 0.25, 0.6138], ["S", "2e", 0.1158, 0.25, 0.4683], ["S", "2e", 0.4403, 0.25, 0.0931], ["S", "2e", 0.486, 0.25, 0.6886], ["S", "2e", 0.8448, 0.25, 0.0459], ["S", "2e", 0.8367, 0.25, 0.3177], ["S", "2e", 0.8725, 0.25, 0.7346]], "relaxed_in": "r²SCAN+rVV10", "starting_structure": "a calculated one from the Alexandria database"}, "values": {"sites": {"Ir": {"isomer_shift_mm_per_s": -0.75, "quadrupole_splitting_mm_per_s": -1.98, "Vzz_1e21_V_per_m2": -12.2, "asymmetry": 0.59, "Vzz_axis": "towards a neighbouring S"}}}, "ground_state": {"method": "r²SCAN+rVV10", "program": "dft", "energy_above_hull_meV_per_atom": 79, "magnetic_order": "none"}, "notes_on_the_results": {"notes": ["The parameters are for atoms at rest. Velocities are for the γ ray of 73 keV. The splitting has the sign of eQVzz, for the ground level's tabulated quadrupole moment Q of +751 mb (Stone, IAEA, INDC(NDS)-0833, 2021).", "By Löwdin's projections in the DFT code, Ir's d orbitals hold 7.84 electrons, and dxy + dx²−y² − (dxz + dyz)/2 − dz² is −0.02, with z along the axis of Vzz. These counts move charge from anions to cations, so they compare only between sites with like neighbours, and to about 0.03 electron. A positive imbalance makes Vzz more positive, but uneven p orbitals, which aren't counted, often outweigh it.", "The isomer shift is against Ir metal, from the density at the nucleus by a straight line that is fitted to the measured shifts of 7 sites. So few sites make the known error itself unsure, and five of them are complex ions, which we calculated in salts of our own choice."]}, "run_times": {"this_property": ["r²SCAN+rVV10 single point with electric field gradients (20 atoms, 84 k-points): 32 s on 4 vCPUs (Intel Xeon).", "r²SCAN+rVV10 single point (20 atoms, 84 k-points): 18 s on 16 vCPUs (AMD EPYC).", "Together these used 6.9 vCPU-minutes."]}}